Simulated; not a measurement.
{"material": "amorphous C₇₇Si₁₃N₁₀ at 2.860 g/cm³", "family": "covalent amorphous films", "design": {"base": "C", "second": "Si", "second_percent": 13, "third": "N", "third_percent": 10, "fourth": null, "fourth_percent": 0, "packing": 89}, "method": "VASP, version 6.6.1. Learned potentials (NEP89, and with Si also a NEP fitted to PBEsol) cool six melts of 100 to 155 atoms at the design's density, with springs that keep H₂, N₂ and O₂ from forming, and with Si also keep O from bonding to C or H. Each melt is cooled at four rates, and PET-MAD anneals the lowest in energy of those with no crystallites or stacked layers, so a design can end amorphous only because it was cooled faster. r²SCAN+rVV10 (PAW, one k-point) relaxes each glass's atoms at 0 K, and gives its stresses under strains of 1.5%, in which the potential proposes how the ions follow. Directions in which it slides are pinned, which can raise a modulus and lower κ, and a cell over 1.6 times as stiff as the median is left out. On four cells, r²SCAN gives the spectrum of independent electrons, whose empty bands are raised by HSE06's shift, and a finite field gives ε∞ and the Born charges, for κ. Where those miss their sum rule by over 0.015 e an atom the field is run again, and one that stays over 0.1 is left out. The index is from that ε∞, with the spectrum's dispersion. A cell has no ε∞ where its r²SCAN gap at the field's one k-point is under 0.25 eV, or where ε∞ differs by over 1.4 times between axes, is over 20, or lies far above its own spectrum's sum. Each cell's numbers of atoms are rounded so that it has an even number of electrons. The random starts are fixed, so a design always gives the same cells, and designs a point or two apart often share some.", "check_against_measurements": {"summary": "Against measurements on deposited films, at their measured densities, this method's mean error, and its root-mean-square error in a change, were: Young's modulus 15% high and 31% (9 cases, and 4 with no value); index 31% high and 76% (10 cases, and 7 with no value); dielectric constant κ 4% low and 23% (13 cases, and 1 with no value). Over amorphous materials of all sorts, they were 1% high and 2% for 50 bond lengths, and 1% high and 13% for 53 coordination numbers. The index did no better than predicting no change. No formation energy or thermal conductivity was compared.", "properties": {"Young's modulus": {"bar": "missed, with an error in a change of 31%, against a bar of 22% and 143% for predicting no change", "least_change_taken_as_resolved": "37%"}, "dielectric constant κ": {"bar": "missed, with an error in a change of 23%, against a bar of 15% and 40% for predicting no change", "least_change_taken_as_resolved": "27%"}, "mean bond length": {"bar": "missed, with an error in a change of 2.7% among films, against a bar of 2% and 22% for predicting no change", "least_change_taken_as_resolved": "4%"}, "mean coordination number": {"bar": "missed, with an error in a change of 13% (15% among films), against a bar of 10% and 69% for predicting no change", "least_change_taken_as_resolved": "17%"}}, "failed": {"refractive index": "an error in a change of 76%, against a bar of 3.5% and 18% for predicting no change"}}, "no_result": "Too few cells gave a relaxed glass. 5 of the 6 melts ended with crystallites or stacked layers, and are left out.", "run_times": ["melt and quenches on learned NEPs in LAMMPS, and an anneal on PET-MAD-S 1.6, 6 runs (100 atoms): 5,639 to 5,974 s each on 4 vCPUs (AMD EPYC).", "r²SCAN+rVV10 relaxation in VASP (100 atoms): 286 s on 16 vCPUs (Intel Xeon).", "r²SCAN+rVV10 elastic constants in VASP (100 atoms): 494 s on 16 vCPUs (Intel Xeon)."]}